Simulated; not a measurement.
{"formula": "C6H5Br3Se", "space_group": "C2/c", "property": "surface energy and band edges", "of": {"face": "(0 2 1)", "termination": "Br (out of C2H3Br3), with H at 0.45 Å, Br at 0.97 Å, C (out of CSe) at 1.16 Å, 2 H at 1.25 Å, Se (out of CH2Se) at 1.52 Å, 2 C at 1.61 Å, 2 C at 2.50 Å, C2H3Br2 (out of C2H3Br3) at 2.84 Å and CSe at 3.12 Å beneath it as cut"}, "method": {"name": "r²SCAN+rVV10 on a slab", "program": "dft"}, "notes": ["The cut isn't flat, but goes round some atoms.", "The cut breaks 2.6 Br–Br (2.98 Å) bonds per nm², besides 1.3 H–Br (2.98 Å) contacts, for the two new faces together.", "The slab is bare and stoichiometric. A learned potential (PET-OMat) chose its cut and starting positions, from which r²SCAN+rVV10 relaxed it.", "The remaining notes are on the crystal's structure and ground state.", "The gap in r²SCAN+rVV10 is typically 20 to 30% too narrow, by our tests."], "caution": "Some of these results are doubtful; see the notes after them.", "structure": {"cell": {"a": 11.316, "b": 22.264, "c": 8.004, "beta": 110.8}, "sites": [["C", "8f", 0.0459, 0.131, 0.0245], ["C", "8f", 0.054, 0.2393, 0.0231], ["C", "8f", 0.0776, 0.2418, 0.544], ["C", "8f", 0.0851, 0.1346, 0.5427], ["C", "8f", 0.1153, 0.1842, 0.0577], ["C", "8f", 0.1484, 0.1894, 0.5771], ["H", "8f", 0.0938, 0.0881, 0.0505], ["H", "8f", 0.1079, 0.2806, 0.0464], ["H", "8f", 0.125, 0.285, 0.5719], ["H", "8f", 0.2178, 0.1817, 0.1096], ["H", "8f", 0.2507, 0.1912, 0.6297], ["Se", "8f", 0.1815, 0.0607, 0.5912], ["Br", "4e", 0, 0.6197, 0.25], ["Br", "4e", 0, 0.9995, 0.25], ["Br", "8f", 0.1779, 0.4139, 0.1132], ["Br", "8f", 0.1782, 0.4144, 0.5638]], "relaxed_in": "r²SCAN+rVV10", "starting_structure": "a measured one from the Crystallography Open Database", "slab": {"atoms": 120, "thickness_A": 12.4, "surface_cell": {"a": 11.32, "b": 13.71, "gamma": 101.9}}}, "values": {"surface_energy_J_per_m2": null, "ionisation_energy_eV": null, "electron_affinity_eV": null}, "ground_state": {"method": "r²SCAN+rVV10", "program": "dft", "energy_above_hull_meV_per_atom": 134, "magnetic_order": "none"}, "notes_on_the_results": {"notes": ["More than 3.5 Å below the face, neighbouring atoms move 0.5 Å against each other as the slab relaxes, so it may no longer be a piece of this crystal. So its figures are unreliable, and none is given as a value."], "on_the_method": {"known_error": "None applies, since it gives no value."}}, "run_times": {"this_property": ["The learned potential PET-OMat, first guess at the structure, which DFT may not use (60 atoms): 19 s on 4 vCPUs (AMD EPYC).", "The learned potential PET-OMat, screening and relaxations of candidate slabs, 4 runs: from 4.0 min (at most 128 atoms, 1 face) to 20 min (at most 128 atoms, 9 faces) on 16 vCPUs, summing to 45 min.", "r²SCAN+rVV10 relaxation in a fixed cell, 11 runs (4 k-points, cell with vacuum): from 29 s (60 atoms, 6 steps) to 5.7 min (180 atoms, 8 steps) on 16 vCPUs (Intel Xeon), summing to 19 min.", "r²SCAN+rVV10 single point, 19 runs: from 14 s (60 atoms, 4 k-points, cell with vacuum) to 95 s (180 atoms, 6 k-points, cell with vacuum) on 16 vCPUs (Intel Xeon), summing to 11 min.", "r²SCAN+rVV10 single point with band energies, 7 runs: from 11 s (60 atoms, 12 k-points, bands at 1 k-point) to 3.8 min (180 atoms, 4 k-points, bands at 14 k-points, cell with vacuum) on 16 vCPUs (Intel Xeon), summing to 11 min.", "HSE06 single point with band energies (60 atoms, 9 k-points, bands at 5 k-points): 43 s on 32 vCPUs (Intel Xeon).", "HSE06 single point, 5 runs (cell with vacuum): from 86 s (60 atoms, 4 k-points) to 4.2 min (120 atoms, 2 k-points) on 16 vCPUs (Intel Xeon), summing to 10 min.", "Together these used 26 vCPU-hours.", "These runs were for 6 cuts of its faces together."]}}